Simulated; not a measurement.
{"formula": "BaY2F8", "space_group": "C2/m", "property": "lattice thermal conductivity", "of": {"temperature_K": 300}, "method": {"name": "the phonons' Boltzmann equation with three-phonon, four-phonon and isotope scattering, and wave-like tunnelling between branches, on forces from r²SCAN", "program": "The DFT code, phono3py 4.13 and FourPhonon 1.3, with our own scripts for the force constants", "known_error": "In our test of r²SCAN near 300 K on 44 crystals that are bonded in three dimensions, it lay typically 13% above single crystals' measured values and 50% above polycrystals', and one in ten was off by a factor of 2."}, "notes": ["The crystal is taken as perfectly ordered, and any mixing of its elements on one kind of site, as in a solid solution, would usually lower the conductivity, and greatly if their masses differ widely.", "The conductivity is a mean over directions, for the perfect lattice as it is at 0 K, whether or not that survives to this temperature.", "The force constants were fitted to the forces in 128 randomly displaced supercells, with Born charges found by perturbation theory with r²SCAN.", "The strongest bonds set the cubic forces' share, which says little of a loosely held atom.", "The carriers' medians are weighted by the heat that each mode carries, and that of the free path needn't be the product of the other two. These medians follow whichever modes still carry the heat, so more scattering can raise them.", "Branches are counted from the lowest at each wavevector.", "The phonons' mesh has 770 wavevectors, and a listed mode's share of the heat is that of all its equivalent wavevectors together. The modes nearest Γ also stand for the longer waves that the mesh misses, so their shares, and those of the lowest frequencies, depend on the mesh.", "Tunnelling between branches is in the conductivity, and is left out of the shares of the heat and of the medians.", "An element's sites are numbered in the order in which the structure lists them.", "Wavevectors q are in the reciprocal axes of the conventional cell. After ≡ comes the shortest equivalent one.", "The remaining notes are on the crystal's structure and ground state.", "The gap of a halide in r²SCAN is typically 25 to 35% too narrow, by our tests."], "values": {"conductivity_W_per_m_K": 2.8, "conductivity_by_axis_W_per_m_K": {"a": 3.0, "b": 2.5, "c": 3.2}, "principal_conductivities_W_per_m_K": [2.5, 2.6, 3.4], "isotopically_pure_conductivity_W_per_m_K": 2.8, "conductivity_in_100_nm_grains_W_per_m_K": 2.4, "conductivity_by_axis_within_one_100_nm_grain_W_per_m_K": {"a": 2.5, "b": 2.0, "c": 2.8}, "frequency_below_which_heat_is_carried_in_100_nm_grains_cm-1": {"50%": 76, "90%": 266}, "percent_of_heat_by_the_lowest_three_branches_in_100_nm_grains": 56, "lattice_thermal_diffusivity_mm2_per_s": 1.1, "isochoric_heat_capacity_MJ_per_m3_K": 2.59, "heat_carriers": {"median_free_path_nm": 9.1, "median_speed_km_per_s": 2.5, "median_lifetime_ps": 3.7, "percent_of_heat_capacity_that_carries_half_the_heat": 1.5}, "frequency_below_which_heat_is_carried_cm-1": {"50%": 62, "90%": 243}, "percent_of_heat_by_frequency_cm-1": {"0 to 50": 38, "50 to 100": 29, "100 to 150": 13, "150 to 200": 5, "200 to 250": 5, "250 to 300": 3, "300 to 350": 2, "over 350": 4}, "percent_of_heat_by_branch": {"1": 17, "2": 26, "3": 20, "4": 3, "5": 4, "6": 3, "7 to 33": 27}, "modes_that_carry_the_most_heat": [{"branch": 3, "at": "q = (0, 1/5, 0)", "equivalent_wavevectors": 2, "frequency_cm-1": 37, "speed_km_per_s": 5.8, "lifetime_ps": 19, "percent_of_heat": 3.1}, {"branch": 3, "at": "q = (1/7, 0, 0)", "equivalent_wavevectors": 2, "frequency_cm-1": 41, "speed_km_per_s": 5.7, "lifetime_ps": 14, "percent_of_heat": 2.5}, {"branch": 3, "at": "q = (0, 0, 1/11)", "equivalent_wavevectors": 2, "frequency_cm-1": 39, "speed_km_per_s": 5.2, "lifetime_ps": 15, "percent_of_heat": 2.2}, {"branch": 2, "at": "q = (0, 1/5, 1/11)", "equivalent_wavevectors": 4, "frequency_cm-1": 30, "speed_km_per_s": 3.1, "lifetime_ps": 24, "percent_of_heat": 2.1}, {"branch": 2, "at": "q = (1/7, 1/5, 0)", "equivalent_wavevectors": 4, "frequency_cm-1": 34, "speed_km_per_s": 3.6, "lifetime_ps": 17, "percent_of_heat": 2.0}, {"branch": 3, "at": "q = (0, 1/5, 1/11)", "equivalent_wavevectors": 4, "frequency_cm-1": 50, "speed_km_per_s": 4.9, "lifetime_ps": 8.1, "percent_of_heat": 1.8}, {"branch": 3, "at": "q = (1/7, 1/5, 0)", "equivalent_wavevectors": 4, "frequency_cm-1": 46, "speed_km_per_s": 4.6, "lifetime_ps": 7.0, "percent_of_heat": 1.3}, {"branch": 2, "at": "q = (1/7, 1/5, −1/11)", "equivalent_wavevectors": 4, "frequency_cm-1": 36, "speed_km_per_s": 3.3, "lifetime_ps": 13, "percent_of_heat": 1.3}], "heat_capacity_weighted_anharmonic_linewidth_percent_of_frequency": 3.5, "cubic_forces_at_classical_thermal_displacements_percent_of_harmonic": 17, "four_phonon_percent_of_heat_carrying_phonons_scattering": 10, "tunnelling_percent_of_conductivity": 16}, "measured": ["Measured: thermal conductivity 3.5 W/(m K) (monoclinic, 300 K)."], "structure": {"cell": {"a": 6.979, "b": 10.497, "c": 4.267, "beta": 99.88}, "sites": [["Ba", "2a", 0, 0, 0], ["Y", "4h", 0, 0.3239, 0.5], ["F", "4g", 0, 0.2587, 0], ["F", "4i", 0.3913, 0, 0.2216], ["F", "8j", 0.1873, 0.1398, 0.5629]], "relaxed_in": "r²SCAN", "starting_structure": "a calculated one from the Materials Project"}, "ground_state": {"method": "r²SCAN", "program": "dft", "energy_above_hull_meV_per_atom": 0, "magnetic_order": "none"}, "notes_on_the_results": {"notes": ["The direction of the lowest principal value lies along b.", "The conductivity would be 9% higher without four-phonon scattering, and unchanged in the relaxation-time approximation.", "Our own correction for the longest sound waves, which phono3py's mesh samples poorly, gives 10% of the conductivity.", "The grains' walls are taken to scatter every phonon. The conductivity in grains includes 0.46 W/(m K) of tunnelling, which was calculated again with the walls' scattering added to the modes' widths. The values by axis within one grain include tunnelling.", "Tunnelling isn't calculated again for the mean values without four-phonon scattering and with one isotope of each element, but is held at 0.46 W/(m K).", "By the fitted force constants, the lowest optical mode at Γ is 77 cm⁻¹, moving the atoms mostly along c, with 71% of its kinetic energy on Ba, 16% on Y and 14% on F; and the lowest mode of the waves that double the cell, at q = (1, 0, 1/2) ≡ (0, 1, 1/2), is 55 cm⁻¹, with 92% of its kinetic energy on F (40% on F1 and 40% on F3). A mode can be low because its atoms are heavy, so these shares needn't show which atom is held most loosely.", "A separate calculation of its harmonic spectrum, by frozen waves, found no imaginary mode at its own wavevectors."]}, "run_times": {"this_property": ["Drawing of randomly displaced supercells: 1 s on 4 vCPUs (AMD EPYC).", "r²SCAN single point, 118 runs: from 8 s (33 atoms, 4 k-points) to 31 s (44 atoms, 2×2×2 k-mesh) on 4 vCPUs (AMD EPYC), summing to 29 min.", "r²SCAN single point, 14 runs (55 atoms): from 7 s to 13 s (both of those: 2×2×2 k-mesh) on 16 vCPUs (AMD EPYC), summing to 2.1 min.", "r²SCAN DFPT permittivity and Born charges with their ground state (11 atoms, 72 k-points, further k-points of its own for the field's response): 8 s on 16 vCPUs (AMD EPYC).", "phono3py and FourPhonon, phonon Boltzmann transport with three-phonon scattering and randomly sampled four-phonon processes, after a fit of force constants to given forces (11 atoms, 770 three-phonon q-points): 4.3 min on 16 vCPUs (AMD EPYC).", "Together these used 3.7 vCPU-hours."]}}